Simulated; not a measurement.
{"material": "amorphous SiO₂/largely crystalline HfO₂ with an oxide layer of 75% Nb and 25% Mo", "family": "dipole layers between amorphous silica and largely crystalline hafnia", "design": {"dopant": "Mo", "codopant": "Nb", "share": 75}, "added_cations_1e14_per_cm2": {"Mo": 1.81, "Nb": 5.44}, "method": "Learned potentials made this structure. NEP89 quenched the two films, and PET-MAD relaxed them, and then, with every mass set to 25 u, melted the middle of the stack at 5000 K, held it at 3200 K for 4.5 ps, cooled it to 1400 K in 9 ps and then to 100 K, and relaxed it. r²SCAN at 500 eV (PAW, Γ point, dipole correction) then relaxed it for up to 12 steps, towards 0.12 eV/Å. Atoms tagged 0 stayed where the potentials put them, and those tagged 2 moved as one body. The undoped stacks' and crystalline oxides' values were calculated beforehand in the DFT code, with the same PAW files. A threshold shift is the vacuum step of a blank, which is the same stack with a layer of HfO₂, less this stack's.", "check_against_measurements": "This method missed its check: for six elements, differences between mean shifts were 0.32 V off, where 0.25 was allowed and predicting no change gives 0.44. That supports a large change's direction, and not its size. The other quantities are unchecked. No measured shift was compared for Mo. No measured shift was compared for Nb.", "limits": "There is no silicon channel, gate metal or fixed charge, and the layer was put at the interface by hand. The potentials have no explicit long-range electrostatics. PET-MAD's energies favour large dipoles more than r²SCAN's do, so it probably exaggerates differences between layers. The slab's free faces can set its gap. The melt's height is fixed by an assumed volume for each oxide, which the added thickness mostly repeats.", "note": "This is one small glass. Its step scatters from glass to glass by 0.6 to 1.2 V, depending on the layer, so only the mean of many is a prediction. A state's shares are as the DFT code divides it among the atoms, and another division would give other shares.", "zero_of_the_shifts": "The blank only adds HfO₂ to HfO₂, which should shift nothing, yet its vacuum step lies 0.26 ± 0.05 V from that of the stack with no layer, for an unknown cause. So the zero of these shifts is unsure by about that much, and those from the blank were mostly more negative than the measured ones. This layer's mean shift is negative from the blank and positive from the stack with no layer, so the calculation doesn't show which way it moves a threshold.", "threshold_shift_of_all_cells_V": {"mean": -0.178, "standard_error": 0.065, "cells": 124, "mean_from_the_stack_with_no_layer": 0.084}, "r2SCAN": {"vacuum_step_hafnia_less_silica_eV": -1.617, "slab_gap_eV": 2.481, "highest_filled_state_shares": {"Si": 0.0, "O": 0.96, "Hf": 0.04, "Nb": 0.0, "Mo": 0.0}, "lowest_empty_state_shares": {"Si": 0.02, "O": 0.39, "Hf": 0.01, "Nb": 0.02, "Mo": 0.57}, "threshold_shift_V": -0.688, "largest_force_left_eV_per_angstrom": 0.755, "dopants": {"Mo": {"effective_coordination_number": 4.49, "oxygen_bond_angstrom": 1.828, "share_of_its_oxygens_on_Si": 0.5, "share_of_its_oxygens_on_Hf": 0.2}, "Nb": {"effective_coordination_number": 5.08, "oxygen_bond_angstrom": 1.943, "share_of_its_oxygens_on_Si": 0.32, "share_of_its_oxygens_on_Hf": 0.57}}, "Si_O_Si_bridges": 40, "oxygens_on_one_Si": 16, "O_O_bonds": 0}, "structure_from_the_learned_potentials": {"cell_angstrom": [10.5, 10.5, 30.0], "elements": "Si O Si Si Si O O Si O O Si O O O O O Si O Si O O O O Si O Si Si O O O O Si O O O Si Si Si O O O Si Si Si Si O Si O O O O O O Si O O Si O O O O O O O O O Si O O Si O O Hf Hf O O O O Hf O Hf O O O O O O O Hf O O O O Hf Hf O O O Hf Hf O O Hf Hf O O O Hf O O O O O O O Hf Hf O Hf O O O O O O O O Hf O Hf O Hf Hf O O Hf O Hf O Hf O Hf Hf O Nb O Nb Nb Nb O O O O O O O O Nb Nb O Mo O O O O O O O Mo O O O O", "tags": "00010100000110000111010101100011010000111011011010101100001101001110101121222121112211121121222212212221221122112221221111221112121121122122111111111111111111111111111111111", "positions_angstrom": [[4.517, 4.554, 6.222], [3.075, 4.313, 6.915], [4.161, 9.939, 6.239], [6.003, 7.394, 10.702], [8.043, 7.101, 6.305], [4.172, 0.52, 10.264], [4.951, 3.144, 5.566], [3.866, 0.668, 8.72], [1.1, 3.578, 8.582], [8.564, 9.489, 8.671], [5.426, 1.963, 6.583], [10.338, 3.293, 13.194], [8.397, 4.927, 12.553], [9.339, 2.092, 8.31], [1.422, 2.11, 6.475], [8.844, 5.83, 5.708], [1.598, 0.598, 7.056], [2.013, 1.953, 13.238], [3.899, 9.673, 11.202], [7.041, 0.546, 13.637], [9.036, 8.365, 6.367], [0.37, 5.536, 12.236], [6.899, 2.22, 7.148], [0.01, 8.866, 14.172], [2.257, 0.732, 8.534], [3.032, 3.189, 13.151], [8.672, 8.956, 10.218], [7.51, 6.721, 7.802], [4.508, 1.939, 7.936], [8.569, 0.456, 6.414], [8.936, 9.139, 13.799], [1.173, 8.348, 11.25], [5.689, 4.797, 7.329], [4.967, 8.609, 10.522], [2.621, 10.382, 6.02], [6.006, 6.187, 8.101], [9.541, 4.578, 6.424], [8.461, 1.982, 6.929], [2.272, 9.477, 10.839], [5.727, 6.164, 9.685], [1.96, 6.918, 10.961], [9.264, 9.726, 7.203], [1.962, 5.766, 12.124], [9.16, 3.443, 16.3], [1.624, 3.633, 7.029], [2.655, 4.264, 11.991], [9.824, 4.325, 12.058], [5.227, 0.574, 5.768], [7.566, 7.778, 10.509], [0.638, 4.596, 6.165], [5.61, 6.771, 12.212], [5.017, 7.252, 7.38], [10.234, 8.513, 10.465], [8.361, 10.375, 12.911], [9.304, 4.631, 8.057], [4.519, 5.859, 5.231], [5.155, 7.275, 5.754], [0.322, 10.137, 7.248], [0.769, 8.384, 12.831], [6.381, 4.448, 14.115], [6.736, 7.377, 5.37], [8.905, 8.105, 19.482], [4.384, 8.617, 5.333], [4.37, 9.854, 7.879], [10.482, 3.845, 17.185], [9.774, 3.69, 10.547], [7.841, 5.172, 14.066], [8.979, 3.137, 5.907], [9.292, 2.41, 19.102], [10.008, 3.449, 8.942], [6.049, 5.234, 16.627], [3.17, 3.88, 14.669], [3.725, 2.792, 23.249], [1.973, 6.572, 20.156], [8.968, 1.381, 22.763], [3.727, 1.42, 24.723], [1.978, 3.91, 22.946], [3.948, 0.163, 20.584], [0.226, 2.796, 23.244], [3.57, 0.012, 17.638], [5.533, 1.465, 20.619], [0.413, 5.33, 20.692], [5.474, 1.382, 22.763], [3.723, 6.68, 24.694], [7.856, 3.495, 17.258], [0.343, 7.858, 21.008], [7.226, 7.172, 21.119], [1.98, 9.167, 22.935], [3.712, 3.724, 19.341], [1.986, 2.382, 19.092], [7.226, 4.241, 24.767], [6.962, 0.105, 20.0], [3.722, 4.238, 24.769], [0.229, 8.05, 23.215], [5.474, 5.388, 24.333], [8.974, 3.907, 22.952], [0.929, 9.758, 17.402], [3.732, 9.476, 24.753], [8.979, 0.126, 24.341], [6.378, 7.292, 15.933], [5.474, 3.908, 22.957], [0.228, 4.24, 24.762], [7.228, 8.047, 23.219], [0.236, 3.709, 19.439], [0.225, 6.68, 24.687], [5.471, 6.635, 22.741], [3.664, 2.622, 21.121], [9.201, 6.558, 20.7], [5.483, 9.165, 22.938], [1.978, 6.64, 22.737], [1.69, 1.879, 15.926], [5.482, 8.514, 14.415], [7.223, 1.422, 24.724], [0.23, 9.478, 24.753], [0.228, 1.421, 24.714], [8.765, 1.222, 20.466], [3.73, 8.048, 23.216], [7.223, 6.68, 24.695], [1.994, 3.902, 16.626], [3.61, 5.384, 20.553], [3.572, 8.65, 12.672], [5.232, 2.489, 19.025], [8.97, 6.636, 22.738], [7.232, 9.477, 24.758], [3.902, 3.846, 17.168], [1.882, 9.712, 19.719], [10.471, 0.076, 20.739], [1.977, 5.388, 24.326], [9.076, 10.325, 18.619], [7.223, 2.794, 23.25], [8.781, 5.037, 19.393], [7.344, 9.058, 18.635], [8.975, 5.388, 24.328], [2.952, 7.498, 18.395], [5.576, 8.223, 19.292], [5.481, 0.126, 24.342], [1.982, 1.384, 22.761], [5.31, 6.675, 20.649], [8.978, 9.165, 22.936], [1.981, 0.126, 24.339], [0.119, 7.869, 15.441], [1.964, 1.086, 20.687], [3.774, 9.186, 19.203], [3.627, 7.868, 20.995], [0.292, 1.703, 14.123], [0.548, 7.38, 18.47], [0.009, 9.266, 19.258], [5.058, 4.075, 15.454], [7.25, 5.03, 18.232], [9.597, 0.914, 12.911], [2.682, 8.654, 15.817], [0.745, 10.284, 14.637], [8.882, 4.559, 15.155], [1.798, 5.81, 16.099], [5.804, 5.087, 19.415], [1.936, 4.817, 18.64], [0.364, 2.567, 21.141], [2.274, 0.009, 16.344], [1.504, 7.48, 16.767], [7.62, 6.698, 14.555], [5.206, 1.002, 13.834], [5.566, 2.316, 15.358], [7.488, 6.828, 17.738], [9.514, 2.069, 15.516], [4.536, 2.529, 12.966], [4.636, 6.338, 15.09], [2.815, 6.334, 13.378], [6.72, 9.079, 16.804], [4.451, 7.356, 13.507], [7.253, 2.474, 21.173], [3.978, 0.346, 14.852], [8.172, 10.052, 11.334], [4.826, 0.02, 12.406]]}, "structure_after_r2SCAN": {"cell_angstrom": [10.5, 10.5, 30.0], "elements": "Si O Si Si Si O O Si O O Si O O O O O Si O Si O O O O Si O Si Si O O O O Si O O O Si Si Si O O O Si Si Si Si O Si O O O O O O Si O O Si O O O O O O O O O Si O O Si O O Hf Hf O O O O Hf O Hf O O O O O O O Hf O O O O Hf Hf O O O Hf Hf O O Hf Hf O O O Hf O O O O O O O Hf Hf O Hf O O O O O O O O Hf O Hf O Hf Hf O O Hf O Hf O Hf O Hf Hf O Nb O Nb Nb Nb O O O O O O O O Nb Nb O Mo O O O O O O O Mo O O O O", "tags": "00010100000110000111010101100011010000111011011010101100001101001110101121222121112211121121222212212221221122112221221111221112121121122122111111111111111111111111111111111", "positions_angstrom": [[4.517, 4.554, 6.222], [3.075, 4.313, 6.915], [4.161, 9.939, 6.239], [6.101, 7.368, 10.674], [8.043, 7.101, 6.305], [4.183, 0.501, 10.291], [4.951, 3.144, 5.566], [3.866, 0.668, 8.72], [1.1, 3.578, 8.582], [8.564, 9.489, 8.671], [5.426, 1.963, 6.583], [10.7, 3.212, 13.045], [8.91, 5.085, 12.36], [9.339, 2.092, 8.31], [1.422, 2.11, 6.475], [8.844, 5.83, 5.708], [1.598, 0.598, 7.056], [2.526, 2.049, 12.856], [3.959, 9.516, 10.966], [7.735, 0.75, 13.483], [9.036, 8.365, 6.367], [0.932, 5.328, 12.055], [6.899, 2.22, 7.148], [0.521, 8.816, 13.921], [2.257, 0.732, 8.534], [3.65, 3.2, 12.798], [8.823, 8.8, 10.128], [7.51, 6.721, 7.802], [4.508, 1.939, 7.936], [8.569, 0.456, 6.414], [9.448, 9.232, 13.792], [1.336, 8.138, 10.909], [5.689, 4.797, 7.329], [5.08, 8.556, 10.271], [2.621, 10.382, 6.02], [6.006, 6.187, 8.101], [9.541, 4.578, 6.424], [8.461, 1.982, 6.929], [2.391, 9.287, 10.487], [5.792, 6.11, 9.692], [2.242, 6.784, 10.608], [9.264, 9.726, 7.203], [2.47, 5.732, 11.839], [9.723, 3.346, 15.965], [1.624, 3.633, 7.029], [3.339, 4.34, 11.688], [10.235, 4.287, 11.942], [5.227, 0.574, 5.768], [7.676, 7.703, 10.473], [0.638, 4.596, 6.165], [5.691, 6.972, 12.196], [5.017, 7.252, 7.38], [10.373, 8.226, 10.168], [8.93, 10.382, 12.772], [9.304, 4.631, 8.057], [4.519, 5.859, 5.231], [5.155, 7.275, 5.754], [0.322, 10.137, 7.248], [0.999, 8.226, 12.501], [6.851, 4.585, 13.783], [6.736, 7.377, 5.37], [9.634, 8.068, 19.057], [4.384, 8.617, 5.333], [4.37, 9.854, 7.879], [11.083, 3.784, 16.779], [9.89, 3.576, 10.533], [8.327, 5.257, 13.848], [8.979, 3.137, 5.907], [9.958, 2.35, 18.696], [10.008, 3.449, 8.942], [6.651, 5.246, 16.298], [3.753, 3.85, 14.329], [4.433, 2.687, 22.819], [2.661, 6.489, 19.751], [9.676, 1.276, 22.334], [4.435, 1.315, 24.294], [2.686, 3.805, 22.517], [4.674, 0.111, 20.094], [0.934, 2.691, 22.815], [4.248, -0.078, 17.147], [6.244, 1.419, 20.184], [1.103, 5.275, 20.341], [6.182, 1.277, 22.333], [4.431, 6.575, 24.265], [8.447, 3.4, 16.961], [1.064, 7.8, 20.579], [7.942, 7.212, 20.698], [2.688, 9.062, 22.505], [4.347, 3.629, 18.936], [2.655, 2.31, 18.635], [7.934, 4.136, 24.338], [7.673, 0.057, 19.586], [4.43, 4.133, 24.34], [0.937, 7.945, 22.786], [6.182, 5.283, 23.903], [9.682, 3.802, 22.523], [1.674, 9.632, 16.949], [4.439, 9.371, 24.324], [9.686, 0.021, 23.911], [6.906, 7.363, 15.636], [6.181, 3.803, 22.528], [0.936, 4.135, 24.332], [7.936, 7.942, 22.79], [0.86, 3.69, 19.053], [0.933, 6.575, 24.257], [6.179, 6.53, 22.311], [4.335, 2.532, 20.698], [9.909, 6.522, 20.27], [6.191, 9.06, 22.508], [2.686, 6.535, 22.307], [2.304, 1.784, 15.56], [6.008, 8.666, 14.155], [7.931, 1.317, 24.295], [0.938, 9.373, 24.324], [0.935, 1.316, 24.285], [9.472, 1.156, 20.054], [4.438, 7.943, 22.787], [7.931, 6.575, 24.266], [2.59, 3.814, 16.279], [4.343, 5.332, 20.053], [3.863, 9.054, 12.527], [5.921, 2.486, 18.62], [9.678, 6.532, 22.308], [7.94, 9.372, 24.329], [4.488, 3.829, 16.824], [2.596, 9.682, 19.264], [11.174, 0.007, 20.293], [2.685, 5.283, 23.896], [9.8, 10.266, 18.135], [7.931, 2.689, 22.821], [9.538, 5.047, 18.915], [8.054, 9.012, 18.24], [9.683, 5.283, 23.898], [3.66, 7.454, 17.873], [6.261, 8.173, 18.877], [6.188, 0.021, 23.912], [2.689, 1.279, 22.332], [6.032, 6.645, 20.234], [9.686, 9.06, 22.506], [2.689, 0.021, 23.91], [0.745, 7.81, 15.159], [2.656, 1.024, 20.248], [4.47, 9.127, 18.747], [4.295, 7.794, 20.542], [0.868, 1.621, 13.791], [1.254, 7.284, 18.086], [0.726, 9.22, 18.798], [5.644, 4.007, 15.133], [7.937, 5.047, 17.791], [10.264, 0.78, 12.527], [3.382, 8.536, 15.242], [1.405, 10.192, 14.252], [9.332, 4.52, 14.899], [2.369, 5.708, 15.733], [6.671, 5.067, 19.126], [2.544, 4.761, 18.268], [1.06, 2.49, 20.709], [2.97, -0.038, 15.846], [2.191, 7.391, 16.396], [8.181, 6.787, 14.311], [5.858, 0.974, 13.39], [6.211, 2.349, 15.124], [8.158, 6.879, 17.329], [10.108, 1.962, 15.212], [5.141, 2.533, 12.603], [5.076, 6.488, 14.925], [3.187, 6.501, 13.066], [7.27, 9.157, 16.483], [4.634, 7.672, 13.597], [7.96, 2.412, 20.75], [4.548, 0.424, 14.414], [8.554, 9.9, 11.29], [5.74, -0.009, 12.024]]}, "run_times": ["melt and quench of 2 cells with the learned potential PET-MAD, 64 runs (173 atoms): 2,499 to 8,274 s each on 4 vCPUs (AMD EPYC, Intel Xeon).", "r²SCAN relaxation, 127 runs (173 atoms): 129 to 1,338 s each on 16 vCPUs (AMD EPYC, Intel Xeon).", "HSE06 single point, 4 runs (173 atoms): 445 to 1,099 s each on 16 vCPUs (AMD EPYC, Intel Xeon)."]}